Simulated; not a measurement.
{"formula": "UGeO4", "space_group": "I4_1/amd", "property": "band gap", "method": {"name": "HSE06, without phonons or spin–orbit coupling", "program": "dft", "known_error": "We have no test on such magnets, and in our tests on four magnetic dioxides of actinides HSE06 missed the measured gap by 0.3 eV on average."}, "notes": ["Spin–orbit coupling, which is left out, splits a partly filled f shell, and may change this gap markedly.", "Coordinates of k are in the reciprocal axes of the conventional cell.", "The remaining notes are on the crystal's structure and ground state.", "The ground state's moments on uranium are the spins alone, without the orbital moments that spin–orbit coupling brings. The real moments on uranium, and their order, may be quite different, or they may vanish.", "r²SCAN+U can choose the wrong magnetic order, or give one to a crystal that really has none."], "values": {"band_gap_eV": 3.07, "gap_type": "direct", "valence_top_at": "zone-boundary point k = (0.5, 0.5, 0)", "conduction_bottom_at": "zone-boundary point k = (0.5, 0.5, 0)", "least_direct_gap_eV": 3.07, "band_gap_with_spin_orbit_eV": null, "sizes_of_the_largest_moments_within_atomic_spheres_μB": {"U": 1.7}}, "structure": {"origin_choice": 2, "cell": {"a": 7.098, "c": 6.523}, "sites": [["U", "4a", 0, 0.75, 0.125], ["Ge", "4b", 0, 0.25, 0.375], ["O", "16h", 0, 0.0645, 0.197]], "relaxed_in": "r²SCAN+U (U = 1 eV on uranium)", "starting_structure": "a calculated one from the Open Quantum Materials Database"}, "ground_state": {"method": "r²SCAN+U", "program": "dft", "energy_above_hull_meV_per_atom": 4, "band_gap_eV": 1.58, "band_gap_with_spin_orbit_eV": 1.31, "magnetic_order": "antiferromagnetic"}, "notes_on_the_results": {"notes": ["HSE06 with spin–orbit coupling isn't set up here for magnets. The change that the coupling makes in r²SCAN+U would leave a gap of 2.80 eV, but what it does to this partly filled shell there needn't hold in HSE06."]}, "run_times": {"this_property": ["HSE06 single point with band energies, 2 runs (12 atoms, 45 k-points, bands at 4 k-points, spin-polarised): 2.1 to 2.7 min each on 16 vCPUs.", "PBEsol+U single point, 2 runs (12 atoms, 3×3×3 k-mesh, spin-polarised): 11 to 15 s each on 4 vCPUs (Intel Xeon).", "PBEsol+U search for the lowest filling of the orbitals (12 atoms, 3×3×3 k-mesh, spin-polarised, light settings): 59 s on 4 vCPUs (Intel Xeon).", "Together these used 82 vCPU-minutes."]}}